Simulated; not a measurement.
{"formula": "Sr3Cu2Sb4", "space_group": "C2/m", "property": "Bader charges", "method": {"name": "r²SCAN+rVV10, with Bader's analysis of the density", "program": "our DFT code", "known_error": "In our tests on over 100 crystals, our DFT code's and VASP's mean charges of an element differed by 0.01 e in the median, and by about 0.3 e at most, in perchlorates, where our DFT code's match a calculation with all the electrons."}, "notes": ["Sites are numbered by element in the order of the structure's list, and are given only where an element's atoms differ by 0.05 e or more.", "A Bader charge is not an oxidation state: in a salt it's usually smaller, and in an alloy it also counts how the atoms share the space.", "Our own script averages the atoms' charges, and gives any maximum of the density on a bond between two like atoms of a non-metal or metalloid to those atoms.", "Electrons between the atoms, as in an electride, count as an atom's unless the density has a maximum there.", "The values leave out spin–orbit coupling."], "caution": "The crystal's structure or ground state is in some doubt; see the notes after the results.", "structure": {"cell": {"a": 12.377, "b": 4.563, "c": 9.35, "beta": 104.44}, "sites": [["Sr", "2a", 0, 0, 0], ["Sr", "4i", 0.3534, 0, 0.3365], ["Cu", "4i", 0.3763, 0, 0.7144], ["Sb", "4i", 0.0794, 0, 0.3699], ["Sb", "4i", 0.2876, 0, 0.9288]], "relaxed_in": "r²SCAN+rVV10", "starting_structure": "a calculated one from the Alexandria database"}, "values": {"mean_charges_e": {"Sr": 1.42, "Cu": -0.24, "Sb": -0.94}, "charges_of_unlike_sites_e": {"Sb1": -1.1, "Sb2": -0.79}, "mean_basin_volumes_Å3": {"Sr": 20.6, "Cu": 20.2, "Sb": 38.4}}, "ground_state": {"method": "r²SCAN+rVV10", "program": "our DFT code", "energy_above_hull_meV_per_atom": 85, "magnetic_order": "none"}, "notes_on_the_results": {"notes": ["The remaining notes are on the crystal's structure and ground state.", "The ground state's bands, in r²SCAN+rVV10, touch or overlap only slightly, and that functional can close a real gap."]}, "run_times": {"this_property": ["Our DFT code, r²SCAN+rVV10 single point with Bader charges (9 atoms, 432 k-points): 20 s on 16 vCPUs (AMD EPYC)."]}}